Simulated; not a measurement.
{"formula": "CaTiPd6", "space_group": "P4/mmm", "property": "optical response and colour of a metal", "method": {"name": "r²SCAN", "program": "dft", "known_error": "In our tests on 21 metals, its reflectance near 633 nm missed the measured one by 4 percentage points in the median, but by 19 to 28 in copper, TiN and AuAl₂, and in an earlier test by 38 in VN."}, "notes": ["The spectrum is that of independent particles, without local fields or spin–orbit coupling. The free electrons' damping isn't calculated, but taken as 0.1 eV. The transitions between bands are smeared by 0.1 eV, and their lifetimes, which would smooth peaks and dips, are left out.", "A reflectance is a flat surface's at normal incidence, and the colour is that of its mirror reflection in daylight. They and ε are means over polarisations. The film is free-standing and has that mean ε, and the sunlight is AM1.5G. The sphere is far smaller than the wavelength, and a value for a range is a mean over photon energy. The dip is the lowest clear local minimum from 390 to 750 nm, and its place is only rough.", "The lowest plasmon is taken as the first energy at which ε₁ rises through zero with an ε₂ under 2, or under 5 if that zero is sharp. The strongest peak of energy loss can lie far higher. Over 8 eV ε₁ often grazes zero, so the plasmon can be many eV wide, and another zero could have counted. Its energy hasn't been tested against measurement."], "structure": {"cell": {"a": 4, "c": 7.959}, "sites": [["Ca", "1a", 0, 0, 0], ["Ti", "1b", 0, 0, 0.5], ["Pd", "1c", 0.5, 0.5, 0], ["Pd", "1d", 0.5, 0.5, 0.5], ["Pd", "4i", 0, 0.5, 0.2702]], "relaxed_in": "r²SCAN", "starting_structure": "a calculated one, made by putting other elements into a structure from the Materials Project or the Crystallography Open Database and relaxing it with the learned potential PET-OMat"}, "values": {"unscreened_plasma_energy_of_free_electrons_eV": 3.64, "least_unscreened_plasma_energy_over_polarisations_eV": 3.56, "polarisation_of_plasmon_and_onset": "none, as they are those of the mean ε", "lowest_plasmon_eV": 9.06, "interband_onset_eV": null, "reflectance_percent": {"450 nm": 54, "550 nm": 57, "633 nm": 66, "650 nm": 66}, "permittivity_at_633_nm": {"ε1": -8.7, "ε2": 32}, "dip_in_reflectance": {"wavelength_nm": 480, "reflectance_percent": 53}, "interband_ε2": {"0.5 eV": 29, "0.75 eV": 16, "1 eV": 16, "1.25 eV": 21, "1.5 eV": 38, "2 eV": 29, "3 eV": 20, "5 eV": 6.8}, "plasmonic_quality_−ε1/ε2_at_633_nm": 0.27, "colour_CIELAB": {"L*": 81, "a*": 5, "b*": 5, "C*": 7}, "sunlight_absorbed_by_an_opaque_piece_percent": 42, "daylight_through_a_10_nm_film_percent": 19, "width_of_hyperbolic_range_eV": 0.0, "absorption_of_a_small_sphere_in_water_um2_per_um3": {"400 to 700 nm": 12, "700 to 1350 nm": 2.7}, "mean_interband_ε2_from_800_to_2500_nm": 22}, "ground_state": {"method": "r²SCAN", "program": "dft", "energy_above_hull_meV_per_atom": 16, "magnetic_order": "none"}, "notes_on_the_results": {"notes": ["The free electrons' plasma energy is 3.64 eV (3.6 across c and 3.8 along c). The mean ε₁ first rises through zero at 0.74 eV, but with an ε₂ of 19 that is too damped to count as a plasmon. The lowest zero that is sharp, or has little loss, is the plasmon at 9.06 eV.", "Up to 8 eV, the mean ε₂ of the transitions between bands has a local peak of 51 at 1.7 eV. It is already over 1 at 0.3 eV, the lowest energy that is looked at, so no onset is given. A clear window, in which it stays under 1 just above the plasmon, is looked for only where the plasmon lies under 5 eV.", "At 633 nm, depending on the polarisation, it reflects 67% across c and 64% along c, a contrast of 3 points.", "The absorption of a small sphere of it in water has no strong, clear peak between 0.5 and 5 eV, but rises to 78 μm² per μm³ by 5 eV. The sphere's plasmon needs ε₁ near −3.5 and a small ε₂.", "From 2.49 eV to 3.13 eV, ε₁ is negative for one polarisation and positive for another, and that is the widest of several such stretches. But to count as hyperbolic it has to be larger in size than ε₂ in both, and no such range is 0.05 eV wide. Within that stretch it comes nearest at 3.00 eV, where ε is −4.1 + 20i across c and 2.6 + 20i along c."]}, "run_times": {"this_property": ["r²SCAN single point with independent-particle optics (8 atoms, 486 k-points, 145 bands, k·p interpolation between the k-points): 99 s on 4 vCPUs (AMD EPYC)."]}}